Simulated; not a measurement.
{"formula": "Mg14NiFeO16", "space_group": "P4/mmm", "property": "orbital make-up of the electronic states", "method": {"name": "r²SCAN+U (U = 2.4 eV on Ni and 2.5 eV on Fe), with Löwdin's projections of the states", "program": "our DFT code", "known_error": "In our tests on eleven compounds of Cr to Ni, VASP's U, which acts on other orbitals than our DFT code's, gave the d states 1 to 9 points more of the valence edge, in one made the lowest empty state another band's, and moved the d states' centre up by up to 0.4 eV and the anion's p down by up to 0.6 in the five where those were compared, while another choice of orbitals often changes a share by 10 to 60% of itself."}, "notes": ["Our DFT code projects the states on free atoms' orbitals, made orthogonal by Löwdin's method, and our own script averages over energy, so counts and shares are approximate.", "A shell's centre is the mean energy of the middle 80% of its filled states, over all its element's atoms, and its marks are the means around their 10% and 90% points. Its count includes its share of the bonds, so a formally empty shell has one too.", "What a shell has below the lowest energy that is counted, as in the 2s bands of N, O and F, is left out, so its count can be short.", "Energies are from the valence-band top, and states are counted down to −12 eV. A shell may have gaps between its marks, so its centre is a mean and needn't be a level. Weight in a distant band can pull a mark far out, and the centre too.", "The U lowers the filled states of the shell that it acts on and raises the empty ones, so these figures depend on its size.", "The shares of the highest filled and the lowest empty state are means over any states that are degenerate with them. Those within 0.3 eV can differ, since a flatter band nearby can outweigh that state.", "The rest of the states lies in shells that aren't named, such as most elements' outer s, or in no orbital, as between the atoms. Most metals' empty p shells aren't projected on, so their neighbours' counts and shares take in part of that weight.", "The remaining notes are on the crystal's structure and ground state.", "In our tests on oxides, the gap in r²SCAN with a U missed measured ones by 0.5 eV on average, and was about as often too wide as too narrow.", "r²SCAN+U can choose the wrong magnetic order, or give one to a crystal that really has none."], "caution": "The crystal's structure or ground state is in some doubt; see the notes after the results.", "structure": {"cell": {"a": 8.44, "c": 4.2}, "sites": [["Mg", "2e", 0, 0.5, 0.5], ["Mg", "4k", 0.2495, 0.2495, 0.5], ["Mg", "4l", 0.2485, 0, 0], ["Mg", "4n", 0.2471, 0.5, 0], ["Ni", "1b", 0, 0, 0.5], ["Fe", "1d", 0.5, 0.5, 0.5], ["O", "1a", 0, 0, 0], ["O", "1c", 0.5, 0.5, 0], ["O", "2f", 0, 0.5, 0], ["O", "4j", 0.2502, 0.2502, 0], ["O", "4m", 0.2502, 0, 0.5], ["O", "4o", 0.2436, 0.5, 0.5]], "relaxed_in": "r²SCAN+U (U = 2.4 eV on Ni and 2.5 eV on Fe)", "starting_structure": "a calculated one from the Materials Project"}, "values": {"filled_shells": {"Ni 3d": {"electrons_per_atom": 8.2, "centre_eV": -3.9, "lower_mark_eV": -6.3, "upper_mark_eV": -2.0}, "Fe 3d": {"electrons_per_atom": 6.2, "centre_eV": -3.36, "lower_mark_eV": -6.2, "upper_mark_eV": -0.3}, "O 2p": {"electrons_per_atom": 5.5, "centre_eV": -3.84, "lower_mark_eV": -5.9, "upper_mark_eV": -2.4}}, "shares_within_0.3_eV_of_the_valence_band_top_percent": {"Fe 3d": 86, "O 2p": 12, "the rest": 1}, "shares_within_0.3_eV_of_the_conduction_band_bottom_percent": {"Ni 3d": 83, "O 2p": 13, "the rest": 4}, "shares_of_the_highest_filled_state_percent": {"Fe 3d": 86, "O 2p": 13, "the rest": 1}, "shares_of_the_lowest_empty_state_percent": {"Ni 3d": 83, "O 2p": 12, "the rest": 5}}, "ground_state": {"method": "r²SCAN+U", "program": "our DFT code", "energy_above_hull_meV_per_atom": 10, "magnetic_order": "antiferromagnetic"}, "notes_on_the_results": {"notes": ["The remaining notes are on the crystal's structure and ground state.", "The lowest calculated mixture of competing phases rests on the fitted energy of Ni, with which that metal's compounds are usually off by 0.1 eV for each of its atoms, and seldom by over 0.3. Alloys and other metal-rich compounds of Ni are left out in r²SCAN+U, and one of them might lower the mixture.", "The electrons with a U may settle in several states, and this is the lowest that a search found in this cell."]}, "run_times": {"this_property": ["Our DFT code, r²SCAN+U single point with density of states (64 atoms, 3×3×3 k-mesh, 7×7×7 k-mesh for the density of states, spin-polarised): 1.7 min on 16 vCPUs (AMD EPYC)."]}}